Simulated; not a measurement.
{"formula": "Mo2CrB2", "space_group": "Immm", "property": "relaxed structure and formation energy", "method": {"name": "r²SCAN", "program": "dft", "known_error": "On magnetic metals in our tests, it missed measured formation enthalpies by 0.08 eV per atom and volumes by 2% on average. Its competing phases and elements may have used any of our builds. Put on one zero, their energies agreed within 0.13 meV per atom in nine of ten, but about one magnetic run in fifty ended in another state."}, "notes": ["A learned potential took the relaxation's first steps, and DFT finished it. No distortion of lower symmetry was looked for, except any that an order of spins or orbitals brings, so the crystal may be unstable against one.", "The hull is built from a list of measured and predicted phases of these elements, in the same method. Most of those were relaxed by a learned potential and then loosely by DFT, which in a few left the potential's cell as it was.", "In our tests the cohesive energies of 22 transition metals missed by 0.4 eV per atom on average, and a compound carries its elements' errors in proportion.", "The states at the Fermi level are averaged over about 0.1 eV.", "The formation energy is relative to bcc Mo, antiferromagnetic bcc Cr and α-rhombohedral B.", "r²SCAN puts the magnetic metals Cr, Fe and Co too low in energy beside many of their compounds, so one that has been made can seem unstable, most of all where that element is among its competing phases. In our tests, the formation energies of CoSb, Co₂P, Zr₂Co, HfCo₂, FeGe, FeSi and Cr₃Si lay about 0.1 to 0.2 eV per atom above measured ones, but those of Pt's alloys with Cr or Fe (CrPt₃, FePt, FePt₃ and Fe₃Pt) lay about as far below."], "caution": "Some of these results are doubtful; see the notes after them.", "values": {"formation_energy_eV_per_atom": -0.379, "energy_above_hull_meV_per_atom": 50, "cohesive_energy_eV_per_atom": 5.8, "band_gap_eV": 0.0, "states_at_fermi_level_per_eV_per_atom": 0.57, "unenhanced_sommerfeld_coefficient_mJ_per_K2_per_mol_of_atoms": 1.34, "density_g_per_cm3": 8.38, "volume_Å3_per_atom": 10.52, "magnetic_order": "ferromagnetic", "kind_of_order_is_decided_in_this_method": false, "net_moment_μB_per_formula_unit": 0.14, "dimensions_of_bonding": 3, "is_polar": false, "nearest_neighbours_Å": {"B–B": 1.81, "Cr–B": 2.13, "Mo–B": 2.32}, "neighbours": {"Mo": "6 B (4 at 2.32 and 2 at 2.58 Å), 4 Cr (2 at 2.61 and 2 at 2.80 Å) and 7 Mo (4 at 2.90, 1 at 2.98 and 2 at 3.07 Å)", "Cr": "4 B at 2.13 Å, 8 Mo (4 at 2.61 and 4 at 2.80 Å) and 2 Cr at 3.07 Å", "B": "1 B at 1.81 Å, 2 Cr at 2.13 Å and 6 Mo (4 at 2.32 and 2 at 2.58 Å)"}, "lowest_mixture_of_other_formulas": [{"formula": "MoB", "space_group": "I4_1/amd", "share_of_atoms": 0.8, "formation_energy_eV_per_atom": -0.525, "structure_is_from": "the Materials Project"}, {"formula": "Cr", "share_of_atoms": 0.2}], "energy_above_that_mixture_meV_per_atom": 41}, "structure": {"cell": {"a": 3.07, "b": 4.754, "c": 7.209}, "sites": [["Mo", "4i", 0, 0, 0.2936], ["Cr", "2b", 0, 0.5, 0.5], ["B", "4g", 0, 0.3091, 0]], "relaxed_in": "r²SCAN", "before_relaxation": {"source": "a calculated one from the Alexandria database", "space_group": "Immm", "cell": {"a": 3.076, "b": 4.767, "c": 7.298}, "sites": [["Mo", "4i", 0, 0, 0.2952], ["Cr", "2b", 0, 0.5, 0.5], ["B", "4g", 0, 0.3097, 0]]}}, "notes_on_the_results": {"notes": ["The crystal lies 50 meV per atom above another structure of this formula, one from the Materials Project in space group P4/mbm. That structure has a formation energy of −0.428 eV per atom and 10.6 Å³ per atom, and is listed with 10 atoms in its primitive cell. On its own mesh of k-points, that structure's gap is zero in r²SCAN.", "The magnetic order is undecided, since the lowest states are too close to rank with confidence. DFT often gives a metal weak moments that the real one lacks, so this one's may not be real."]}, "run_times": {"relaxation_and_ground_state": ["The learned potential PET-OMat, first guess at the structure, which DFT may not use (5 atoms): 7 s on 4 vCPUs (AMD EPYC).", "r²SCAN single point, 14 runs: from 7 s (5 atoms, 192 k-points, spin-polarised) to 46 s (10 atoms, 288 k-points, spin-polarised, light settings) on 4 vCPUs (Intel Xeon), summing to 4.0 min.", "r²SCAN single point, 7 runs (spin-polarised, light settings): from 10 s (10 atoms, 288 k-points) to 34 s (20 atoms, 192 k-points) on 16 vCPUs, summing to 2.0 min.", "r²SCAN relaxation, 9 runs: from 7 s (5 atoms, 1,728 k-points, 5 steps) to 53 s (10 atoms, 324 k-points, spin-polarised, 9 steps) on 16 vCPUs, summing to 2.5 min.", "r²SCAN relaxation (5 atoms, 675 k-points, 4 steps): 19 s on 4 vCPUs (Intel Xeon).", "r²SCAN single point with band energies (5 atoms, 1,728 k-points, bands at 633 k-points, spin-polarised): 15 s on 16 vCPUs (AMD EPYC).", "Together these used 95 vCPU-minutes."]}}